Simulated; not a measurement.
{"property": "hyperfine couplings of a paramagnetic defect, as ESR and ENDOR would see them", "host": "θ-Al₂O₃", "formula": "Al2O3", "defect": "F on a site of O next to an interstitial H", "symbol": "F_O–H_i", "charge": -1, "spin_S": "1/2", "lies_on": "site 1 of O's 3 kinds (3 Al at a mean 1.83 Å in the crystal)", "method": "Every coupling is calculated by DFT, and not measured, in the plane-wave PAW program VASP 6.6.1 (a patched build), with the tensors as in Szász, Hornos, Marsman and Gali (Phys. Rev. B 88, 075202). Each is under its method's name: the screened hybrid HSE06; DD-PBE0, an unscreened hybrid with a share of 1/ε∞ = 0.332 of exact exchange (with ε∞ from r²SCAN in our DFT code); the meta-GGA r²SCAN; or the GGA PBEsol. With less exact exchange a trapped carrier tends to spread further. The cell has 190 sites, on r²SCAN's lattice from our DFT code, with the Γ point alone, a cutoff of 400 eV and the PAW files Al_GW, F, H and O. The starting structure and the spin came from an earlier search over sites, shapes and spins, in r²SCAN and HSE06 in our DFT code. HSE06 relaxed it at that spin, aiming at forces under 0.05 eV/Å. Each method was then made self-consistent at that one structure and spin, from HSE06's orbitals. The contact term includes VASP's perturbative term for the core's polarisation at F and O, which VASP finds with a GGA's potential in every method. It leaves out the frozen core's polarisation at Al. The calculation is scalar-relativistic, with no spin–orbit coupling, and so has no g shift and no orbital term. It has no vibrations either. Nuclear spins, moments and abundances are from EasySpin's table, after Stone (IAEA INDC(NDS)-0658 and 0650).", "lab_check": "For nuclei other than transition-metal guests' own, the method passed its check against 73 measured couplings of 45 centres: HSE06's median error in a coupling's size was 7%, with 65 within 30%. DD-PBE0's was 7%, r²SCAN's 10% and PBEsol's 19%. HSE06's median error in 16 measured quadrupole couplings' sizes was 8%, and 58 of 71 centres had the point group of their source's model. Signs weren't checked, and many of the measured values were read from abstracts or from others' tables. Another 8 measured centres have no finished calculation.", "known_error": "In tests in HSE06 on a few centres, the largest coupling of the atom with the most spin changed by up to 7% in a cell twice as large (5 centres, in SiC, AlN, Si₃N₄ and HfO₂), by up to 3% with a higher cutoff and finer grids (9 centres), and by under 1% when relaxed further (10). In the first two of those tests, weaker couplings changed by up to 11% and 6%. All of those were at the Γ point. For five more centres in smaller cells of InGaZnO₄, In₂O₃ and ZnO, three of them at a mean-value point, the higher cutoff and finer grids changed none by over 4%. In narrower gaps the spin reaches further, and the errors are larger: for Se⁺ in Si, in PBEsol, 512 sites on a mesh changed the nearest Si's coupling by about 20%, and a weaker one by over a factor of two. Each PAW file was tested on a few small radicals or free ions, against all-electron X2C in PySCF in the same functional, with the coupling's operator by our own code. Each isotope below has VASP's error in a for the worst test with s-like spin, and for the worst with pure p or d spin, whose a comes from polarisation alone, where there was such a test. Those errors are percentages of the all-electron HSE06 value, and a positive one lies on the side away from zero. With p or d spin, much of r²SCAN's and PBEsol's difference from HSE06 in a is this error in the core's treatment, so b and the atoms' spins compare the functionals more fairly. The field gradients weren't tested in that way. Quadrupole couplings of B, Zn, Ga, Ge and In may be somewhat off. Searching 61 defects again, with three times the random moves, found a lower state at 7 of their 183 stable charges (4%).", "definitions": "Couplings are for H = S·A·I, with the state's whole spin S, and include the sign of the isotope's magnetic moment. The isotropic part a is the contact term. The axial part b is half of the dipolar principal value of largest size, so an axial tensor has a + 2b along its axis and a − b across it. At g = 2, 28.0 MHz splits a line by 1 mT. Vzz is the electric field gradient's principal value of largest size, and η is |Vxx − Vyy|/|Vzz|. In the methods other than HSE06, b and Vzz are from the principal values whose axes lie nearest to HSE06's. An atom's spin is the net spin, in electrons, of all the space that is nearer to it than to any other atom, so a vacancy's is shared among its neighbours. The parts by angular momentum are those within its PAW sphere, which misses much of a diffuse orbital and can take in some of a neighbour's. Places are in Å from the defect's middle. They and the axes are in the Cartesian frame of the primitive cell below. A small v is a vacancy.", "notes": ["In the search this charge was never the lowest, at any Fermi level in the gap, so it would be seen only out of equilibrium, as after light or irradiation.", "The quadrupole coupling of Al may be somewhat too small, through its PAW file."], "structure_in_HSE06": {"in_words": "One F lies 0.33 Å from a 3-fold site of O, with 3 Al at 1.88 to 2.02 Å, 1 H at 2.05 Å and 1 O at 2.42 Å. One H lies between the sites, with 2 Al at 1.65 to 1.66 Å. Those two atoms are 2.05 Å apart.", "atoms_as_element_x_y_z_spin": ["F 1.02 -0.05 0.03 0.07", "H -1.02 0.05 -0.03 0.03", "Al -2.01 1.34 -0.32 0.00", "Al -2.00 -1.26 -0.33 0.00", "Al 1.09 -1.52 -1.14 0.00", "Al 1.04 0.20 1.94 0.33", "Al 1.08 1.60 -1.13 0.01", "O -1.74 -1.46 1.43 0.00", "O -0.75 1.54 -1.70 0.00", "O -3.17 0.04 -0.72 0.00", "O -1.88 1.53 1.44 0.06", "O -0.74 -1.46 -1.69 0.00", "O 1.22 0.04 -2.38 0.00", "O 2.91 -1.43 -0.72 0.00", "O 2.89 1.50 -0.68 0.00"]}, "spin_on_all_atoms_by_element": {"HSE06": {"Al": 0.57, "F": 0.07, "H": 0.03, "O": 0.33}, "DD-PBE0": {"Al": 0.57, "F": 0.07, "H": 0.03, "O": 0.33}, "r²SCAN": {"Al": 0.57, "F": 0.06, "H": 0.03, "O": 0.34}, "PBEsol": {"Al": 0.55, "F": 0.06, "H": 0.03, "O": 0.36}}, "isotopes": {"¹⁹F": {"I": "1/2", "γ/2π_MHz/T": 40.078, "natural_abundance_percent": 100.0, "tests_on_radicals": {"with s-like spin": {"all_electron_a_in_HSE06_MHz": 999, "VASP's_error_percent": {"HSE06": -1, "r²SCAN": 7, "PBEsol": 0}}, "with pure p spin": {"all_electron_a_in_HSE06_MHz": 153, "VASP's_error_percent": {"HSE06": 32, "r²SCAN": 205, "PBEsol": 59}}, "VASP's_error_in_b_in_HSE06_percent": 1}}, "¹H": {"I": "1/2", "γ/2π_MHz/T": 42.577, "natural_abundance_percent": 99.9885, "tests_on_radicals": {"with s-like spin": {"all_electron_a_in_HSE06_MHz": 1440, "VASP's_error_percent": {"HSE06": 0, "r²SCAN": 1, "PBEsol": 0}}}}, "²⁷Al": {"I": "5/2", "γ/2π_MHz/T": 11.103, "Q_barn": 0.1466, "natural_abundance_percent": 100.0, "tests_on_radicals": {"with s-like spin": {"all_electron_a_in_HSE06_MHz": 640, "VASP's_error_percent": {"HSE06": -1, "r²SCAN": -5, "PBEsol": 0}}, "with pure p spin": {"all_electron_a_in_HSE06_MHz": -118, "VASP's_error_percent": {"HSE06": 4, "r²SCAN": 11, "PBEsol": -4}}, "VASP's_error_in_b_in_HSE06_percent": 0}}, "¹⁷O": {"I": "5/2", "γ/2π_MHz/T": -5.774, "Q_barn": -0.0256, "natural_abundance_percent": 0.038, "tests_on_radicals": {"with s-like spin": {"all_electron_a_in_HSE06_MHz": -275, "VASP's_error_percent": {"HSE06": 3, "r²SCAN": 15, "PBEsol": 6}}, "with pure p spin": {"all_electron_a_in_HSE06_MHz": -58.8, "VASP's_error_percent": {"HSE06": 5, "r²SCAN": 69, "PBEsol": 19}}, "VASP's_error_in_b_in_HSE06_percent": 2}}}, "about_the_shells": "No symmetry was imposed on the runs. The approximate point group has those of the crystal's operations that keep the nearby atoms within 0.07 Å (0.2 Å in a flexible network, if its bonds match), and the main spins and their couplings within 15%, in HSE06 or on a mesh if one was run. Spins and tensors are averaged over it, since the supercell and its k-point often have less symmetry than the defect. Where they split like nuclei by more than that, the group found is too low. A shell is the nuclei of one element that lie about as far from the defect's middle and whose principal values match within about 5% of the largest, by symmetry or by chance. Its values are their mean, and its place, neighbours and axis are those of one of them. Only the defect's own atoms, those with the most spin and the most strongly coupled are given, and none that lies nearly as close to the defect's image in the next cell. The values are for one frozen structure, whose spin can be gathered on fewer atoms than ESR finds. A real centre that hops or tunnels between like distortions shows their average, and one on another of the host's sites may differ.", "approximate_point_group": "C1", "shells": [{"nucleus": "¹⁹F", "count": 1, "role": "the defect's own", "place_Å": "1.02 -0.05 0.03", "from_the_nearest_atom_with_the_most_spin_Å": 1.93, "neighbours": "3 Al at 1.88 to 2.02 Å and 1 H at 2.05 Å", "spin_on_each_atom": {"HSE06": 0.066, "DD-PBE0": 0.067, "r²SCAN": 0.063, "PBEsol": 0.059}, "spin_in_its_sphere_in_HSE06": {"s": 0.008, "p": 0.018}, "isotropic_a_MHz": {"HSE06": 864, "DD-PBE0": 856, "r²SCAN": 840, "PBEsol": 846}, "core's_part_of_a_in_HSE06_MHz": -16.6, "axial_b_MHz": {"HSE06": 51.6, "DD-PBE0": 53.7, "r²SCAN": 50.7, "PBEsol": 41.5}, "principal_values_in_HSE06_MHz": [967, 815, 809], "axis_of_b_in_HSE06": "-0.34 0.55 0.77"}, {"nucleus": "¹H", "count": 1, "role": "the defect's own", "place_Å": "-1.02 0.05 -0.03", "from_the_nearest_atom_with_the_most_spin_Å": 2.86, "neighbours": "2 Al at 1.65 to 1.66 Å", "spin_on_each_atom": {"HSE06": 0.032, "DD-PBE0": 0.032, "r²SCAN": 0.03, "PBEsol": 0.032}, "spin_in_its_sphere_in_HSE06": {"s": 0.003, "p": 0.001}, "isotropic_a_MHz": {"HSE06": 10.7, "DD-PBE0": 9.9, "r²SCAN": 13.6, "PBEsol": 17.0}, "axial_b_MHz": {"HSE06": 4.26, "DD-PBE0": 4.35, "r²SCAN": 4.03, "PBEsol": 3.58}, "principal_values_in_HSE06_MHz": [19.3, 6.75, 6.23], "axis_of_b_in_HSE06": "0.66 0.40 0.63"}, {"nucleus": "²⁷Al", "count": 1, "role": "the one with the most spin in HSE06", "place_Å": "1.04 0.20 1.94", "neighbours": "3 O at 1.76 to 1.80 Å and 1 F at 1.93 Å", "spin_on_each_atom": {"HSE06": 0.332, "DD-PBE0": 0.339, "r²SCAN": 0.327, "PBEsol": 0.281}, "spin_in_its_sphere_in_HSE06": {"s": 0.071, "p": 0.067, "d": 0.018}, "isotropic_a_MHz": {"HSE06": 672, "DD-PBE0": 675, "r²SCAN": 651, "PBEsol": 613}, "axial_b_MHz": {"HSE06": 28.9, "DD-PBE0": 29.8, "r²SCAN": 28.5, "PBEsol": 23.3}, "principal_values_in_HSE06_MHz": [729, 644, 641], "axis_of_b_in_HSE06": "0.65 -0.59 0.47", "quadrupole_coupling_eQVzz/h_MHz": {"HSE06": 11.9, "DD-PBE0": 12.1, "r²SCAN": 11.6, "PBEsol": 10.8}, "η_in_HSE06": 0.36}, {"nucleus": "²⁷Al", "count": 1, "place_Å": "1.04 2.80 1.81", "from_the_nearest_atom_with_the_most_spin_Å": 2.61, "neighbours": "4 O at 1.78 to 1.83 Å", "spin_on_each_atom": {"HSE06": 0.181, "DD-PBE0": 0.184, "r²SCAN": 0.178, "PBEsol": 0.154}, "spin_in_its_sphere_in_HSE06": {"s": 0.02, "p": 0.03, "d": 0.016}, "isotropic_a_MHz": {"HSE06": 183, "DD-PBE0": 180, "r²SCAN": 185, "PBEsol": 183}, "axial_b_MHz": {"HSE06": 14.9, "DD-PBE0": 15.3, "r²SCAN": 14.8, "PBEsol": 12.1}, "principal_values_in_HSE06_MHz": [213, 168, 168], "axis_of_b_in_HSE06": "0.55 0.82 0.15", "quadrupole_coupling_eQVzz/h_MHz": {"HSE06": 3.88, "DD-PBE0": 3.95, "r²SCAN": 3.75, "PBEsol": 3.78}, "η_in_HSE06": 0.89}, {"nucleus": "¹⁷O", "count": 1, "place_Å": "2.20 1.50 2.20", "from_the_nearest_atom_with_the_most_spin_Å": 1.76, "neighbours": "3 Al at 1.76 to 1.79 Å", "spin_on_each_atom": {"HSE06": 0.079, "DD-PBE0": 0.081, "r²SCAN": 0.079, "PBEsol": 0.069}, "spin_in_its_sphere_in_HSE06": {"s": 0.015, "p": 0.046}, "isotropic_a_MHz": {"HSE06": -141, "DD-PBE0": -143, "r²SCAN": -143, "PBEsol": -130}, "core's_part_of_a_in_HSE06_MHz": 5.89, "axial_b_MHz": {"HSE06": -10.6, "DD-PBE0": -10.9, "r²SCAN": -10.7, "PBEsol": -8.89}, "principal_values_in_HSE06_MHz": [-162, -131, -130], "axis_of_b_in_HSE06": "0.91 0.12 0.39", "quadrupole_coupling_eQVzz/h_MHz": {"HSE06": 2.89, "DD-PBE0": 2.86, "r²SCAN": 2.77, "PBEsol": 2.89}, "η_in_HSE06": 0.43}, {"nucleus": "¹⁷O", "count": 1, "place_Å": "-0.22 0.00 3.22", "from_the_nearest_atom_with_the_most_spin_Å": 1.8, "neighbours": "4 Al at 1.80 to 1.97 Å", "spin_on_each_atom": {"HSE06": 0.055, "DD-PBE0": 0.056, "r²SCAN": 0.054, "PBEsol": 0.05}, "spin_in_its_sphere_in_HSE06": {"s": 0.01, "p": 0.027}, "isotropic_a_MHz": {"HSE06": -90.8, "DD-PBE0": -90.0, "r²SCAN": -91.0, "PBEsol": -90.4}, "core's_part_of_a_in_HSE06_MHz": 3.34, "axial_b_MHz": {"HSE06": -6.47, "DD-PBE0": -6.65, "r²SCAN": -6.47, "PBEsol": -5.47}, "principal_values_in_HSE06_MHz": [-104, -84.8, -83.9], "axis_of_b_in_HSE06": "-0.33 -0.44 0.83", "quadrupole_coupling_eQVzz/h_MHz": {"HSE06": 0.39, "DD-PBE0": 0.38, "r²SCAN": 0.37, "PBEsol": 0.44}, "η_in_HSE06": 0.8}, {"nucleus": "¹⁷O", "count": 1, "place_Å": "0.75 2.97 0.06", "from_the_nearest_atom_with_the_most_spin_Å": 3.37, "neighbours": "3 Al at 1.78 to 1.85 Å", "spin_on_each_atom": {"HSE06": 0.056, "DD-PBE0": 0.056, "r²SCAN": 0.055, "PBEsol": 0.05}, "spin_in_its_sphere_in_HSE06": {"s": 0.008, "p": 0.022}, "isotropic_a_MHz": {"HSE06": -79.1, "DD-PBE0": -78.2, "r²SCAN": -81.3, "PBEsol": -80.5}, "core's_part_of_a_in_HSE06_MHz": 2.46, "axial_b_MHz": {"HSE06": -5.04, "DD-PBE0": -5.22, "r²SCAN": -5.25, "PBEsol": -4.25}, "principal_values_in_HSE06_MHz": [-89.2, -74.3, -73.8], "axis_of_b_in_HSE06": "0.24 0.74 -0.63", "quadrupole_coupling_eQVzz/h_MHz": {"HSE06": 3.08, "DD-PBE0": 3.07, "r²SCAN": 2.94, "PBEsol": 2.96}, "η_in_HSE06": 0.12}, {"nucleus": "²⁷Al", "count": 1, "place_Å": "3.97 1.49 2.46", "from_the_nearest_atom_with_the_most_spin_Å": 3.24, "neighbours": "6 O at 1.79 to 2.03 Å", "spin_on_each_atom": {"HSE06": 0.013, "DD-PBE0": 0.013, "r²SCAN": 0.013, "PBEsol": 0.013}, "spin_in_its_sphere_in_HSE06": {"s": 0.008, "p": 0.005, "d": 0.002}, "isotropic_a_MHz": {"HSE06": 71.4, "DD-PBE0": 66.9, "r²SCAN": 75.3, "PBEsol": 83.2}, "axial_b_MHz": {"HSE06": 2.65, "DD-PBE0": 2.71, "r²SCAN": 2.62, "PBEsol": 2.18}, "principal_values_in_HSE06_MHz": [76.7, 68.8, 68.7], "axis_of_b_in_HSE06": "1.00 -0.03 0.00", "quadrupole_coupling_eQVzz/h_MHz": {"HSE06": -7.81, "DD-PBE0": -7.94, "r²SCAN": -7.5, "PBEsol": -7.14}, "η_in_HSE06": 0.53}], "agreement_between_methods": {"about": "Each is against HSE06. The overlap is 1 − Σ|s − s′|/Σ(|s| + |s′|) over all atoms, and is 1 where their spins are the same. The counts and the mean are over the shells above that have a principal value of 5 MHz or more in HSE06, and the mean is of the changes' sizes, in the principal value whose axis lies nearest to that of HSE06's largest.", "DD-PBE0": {"overlap_of_the_atoms'_spins": 0.98, "shells_with_the_same_sign_of_a": "8 of 8", "same_strongest_shell": true, "mean_change_in_the_largest_principal_value_percent": 2}, "r²SCAN": {"overlap_of_the_atoms'_spins": 0.98, "shells_with_the_same_sign_of_a": "8 of 8", "same_strongest_shell": true, "mean_change_in_the_largest_principal_value_percent": 4}, "PBEsol": {"overlap_of_the_atoms'_spins": 0.88, "shells_with_the_same_sign_of_a": "8 of 8", "same_strongest_shell": true, "mean_change_in_the_largest_principal_value_percent": 8}}, "host_crystal": {"space_group": "C2/m", "primitive_cell_Å": ["0.0000 2.9100 0.0000", "-1.3533 0.0000 5.4554", "5.9045 -1.4550 -0.0128"], "supercell_matrix": [[4, -1, 0], [1, -1, -2], [3, 2, 1]], "nearest_image_Å": 12.9}, "run_times": ["a rough start in PBEsol or PBEsol+U, an HSE06 relaxation, and the couplings in HSE06 and then in the three other methods, in VASP (191 atoms): 4,055 s on 16 vCPUs (Intel Xeon)."]}